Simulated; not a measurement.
{"case": "O in place of N at the interface of AlN on GaN(0001)", "method": "The results below are calculated by density functional theory, and not measured. Each follows the name of its functional. The learned potential PET-MAD relaxed 72 starting structures. From its lowest and displacements of the best, r²SCAN in our DFT code (PAW, 500 eV, Gaussian smearing of 0.1 eV) relaxed 18 to 0.02 eV/Å on a shifted 4×4 k-mesh, and gave the listed sites' values on 10×10. The cell keeps the clean superlattice's size. HSE06, also in our DFT code, ran on the whole cell at r²SCAN's structures. Its value is its difference from r²SCAN on 4×4, added to r²SCAN's. Taking that on 3×3 instead moves the energies and shifts that are given by up to 0.01 eV. Band edges are the bulk crystal's in the same functional, placed in the cell by the potential at its atoms. For the lower density, only each region's lowest site, and any undistorted rival of a distorted one, were relaxed again by r²SCAN in a wider cell, with spin where they had it and values on 4×4. The meshes leave a change of under about 0.03 eV between the densities unresolved. A site has spin only where a moment is given. Nothing has spin–orbit coupling.", "check_against_measurements": "Eight partition energies, of B, P and As between Si or Ge and SiGe and of Be and Zn at junctions on GaAs and InP, were compared with values worked out from measured concentrations, after scaling to the measured alloy where that differed. r²SCAN had the preferred side right in all eight and missed them by 0.05 eV (root mean square), and HSE06 by 0.07 eV, against 0.12 eV for guessing no preference. Arsenic was tested only against Ge, and the values on Si are means over two ordered alloys, of which that with 25% Ge gave P no preference. No measurement tested the segregation energies to the interface itself, the shifts, the offsets, any interstitial, any other dopant or host, or any other sort of junction.", "numerical_checks": "In 13 cases at such junctions, r²SCAN single points in VASP came within 0.02 eV of our DFT code's for one segregation energy each and any shift, and a finer k-mesh moved those by up to 0.02 eV. A longer search found no lower site for that energy. In eight more, with Li, Na, Cu, Br, Tl, Pb, Sc and Cd, r²SCAN in VASP came within 0.03 eV.", "limits": "This is one ordered interface at 0 K, with one dopant atom in each cell. It has no steps, dislocations, vacancies, clusters or second phases, which can dominate a real sample, and nothing tests whether so much of the dopant would dissolve.", "interface": "Calculated figures here are r²SCAN's, unless another method is named. The cell is a coherent (0001) superlattice of 23 Å of GaN and 22 Å of AlN, in the wurtzite structure, at r²SCAN's lattice constant of GaN (a = 3.183 Å). The AlN is stretched by 2.4% in the plane. The two interfaces have opposite polarisation charges, and the doped one, in the cell's middle, has the AlN on the Ga-polar face. In the clean cell no carriers screen those charges, so an electron's energy changes by −0.52 eV/nm upwards through the GaN and by +0.58 through the AlN. These fields depend on the layers' thicknesses, and a dopant's carriers can screen them. The atoms and the period were relaxed in r²SCAN from the ideal lattice's sites. No intermixed or stepped interface was tried, and there are no dislocations.", "definitions": "The segregation energy is that of the cell with O on the lowest site found at the interface, less that with it on the lowest found in one side's interior, both in place of N. It is negative where the dopant prefers the interface, which reaches from about 4.4 Å under the boundary to 2.5 Å over it. The boundary is the height at which GaN, below, meets AlN. The energies in sites count from that lowest site at the interface. Every cell is neutral and has one dopant, so in an interior too the dopants form a sheet. Its carriers can pass to the other side, 1 to 2 nm away, so that reference isn't a bulk crystal's at a set Fermi level. The shift is the rise that the dopant gives to the bands of AlN against those of GaN, from the electrostatic potential at each side's deep atoms, followed along its slope to the boundary. Only one of the cell's two interfaces is doped. An offset is the edge of AlN less that of GaN. It wasn't tried in place of Ga or Al or as an interstitial, where it may lie lower.", "warnings": ["Some of these results are doubtful; see the notes after them."], "dopant_density_in_1e14_per_cm2": 2.85, "segregation_energy_eV": {"from the interior of GaN": {"r2SCAN": 0.14, "HSE06": 0.12}, "from the interior of AlN": {"r2SCAN": -0.46, "HSE06": -0.43}}, "band_offset_shift_eV": {"r2SCAN": null, "HSE06": null}, "lowest_site_at_the_interface": {"relaxed_in": "r2SCAN", "place": "the fourth atomic layer of GaN", "sort": "in place of N", "height_over_the_boundary_A": -4.2, "neighbours": "4 Ga at 2.00 to 2.03 Å", "replaces_atom": 57}, "partition_energy_eV": {"inside AlN less inside GaN": {"r2SCAN": 0.61, "HSE06": 0.55}}, "band_offsets_eV": {"r2SCAN": {"clean": {"valence": -0.5, "conduction": 1.51}}, "HSE06": {"clean": {"valence": -0.48, "conduction": 1.39}}}, "at_a_lower_density_in_r2SCAN": {"dopant_density_in_1e14_per_cm2": 0.71, "segregation_energy_eV": {"from the interior of GaN": 0.26, "from the interior of AlN": 0.02}, "band_offset_shift_eV": null, "neighbours_at_the_interface": "4 Ga at 2.01 to 2.06 Å"}, "sites": [{"relaxed_in": "r2SCAN", "place": "the interior of GaN", "sort": "in place of N", "height_over_the_boundary_A": -12.0, "neighbours": "4 Ga at 2.00 to 2.04 Å", "replaces_atom": 33, "counts_as_the_interface": false, "energy_eV": {"r2SCAN": -0.14, "HSE06": -0.12}}, {"relaxed_in": "r2SCAN", "place": "the sixth atomic layer of GaN", "sort": "in place of N", "height_over_the_boundary_A": -6.8, "neighbours": "4 Ga at 2.00 to 2.04 Å", "replaces_atom": 49, "counts_as_the_interface": false, "energy_eV": {"r2SCAN": -0.06}}, {"relaxed_in": "r2SCAN", "place": "the fourth atomic layer of GaN", "sort": "in place of N", "height_over_the_boundary_A": -4.2, "neighbours": "4 Ga at 2.00 to 2.03 Å", "replaces_atom": 57, "counts_as_the_interface": true, "energy_eV": {"r2SCAN": 0.0, "HSE06": 0.0}, "band_offset_shift_eV": {"r2SCAN": null, "HSE06": null}}, {"relaxed_in": "r2SCAN", "place": "the second atomic layer of GaN", "sort": "in place of N", "height_over_the_boundary_A": -1.6, "neighbours": "4 Ga at 1.99 to 2.03 Å", "replaces_atom": 65, "counts_as_the_interface": true, "energy_eV": {"r2SCAN": 0.09, "HSE06": 0.09}, "band_offset_shift_eV": {"r2SCAN": null, "HSE06": null}}, {"relaxed_in": "r2SCAN", "place": "the first atomic layer of AlN", "sort": "in place of N", "height_over_the_boundary_A": 1.2, "neighbours": "3 Al at 1.90 Å", "replaces_atom": 73, "counts_as_the_interface": true, "energy_eV": {"r2SCAN": 0.29}, "band_offset_shift_eV": {"r2SCAN": null}}, {"relaxed_in": "r2SCAN", "place": "the interior of AlN", "sort": "in place of N", "height_over_the_boundary_A": 10.8, "neighbours": "4 Al at 1.95 to 1.98 Å", "replaces_atom": 105, "counts_as_the_interface": false, "energy_eV": {"r2SCAN": 0.46, "HSE06": 0.43}}], "change_in_an_electrons_potential_energy": {"about": "In r²SCAN, with the dopant on that lowest site: the median over the other atoms in slices of 4 Å, against the deep atoms of GaN.", "height_over_the_boundary_A": [-22, -18, -14, -10, -6, -2, 2, 5, 10, 14, 18, 21], "eV": [0.06, 0.07, 0.05, -0.02, -0.2, -0.21, -0.12, -0.08, -0.05, -0.02, 0.02, 0.05]}, "why_null": ["For r²SCAN's shift, HSE06's shift, the lower density's shift and a shift in sites: the doped cell has a partly filled band or bent bands, so that the shift depends on where it's read."], "structures": {"about": "Cartesian positions in Å, both relaxed in r²SCAN. The doped one has the lowest site at the interface, and began from PET-MAD's relaxed structure. Atoms count from 1.", "cell": [[6.3656, 0.0, 0.0], [-3.1828, 5.5127, 0.0], [0.0, 0.0, 45.472]], "boundary_z": 23.05, "clean": ["N 0.000 1.838 0.713", "N -1.592 4.595 0.713", "N 3.182 1.838 0.712", "N 1.591 4.595 0.713", "Ga 1.591 0.920 1.349", "Ga -0.001 3.676 1.349", "Ga 4.774 0.920 1.349", "Ga 3.182 3.676 1.349", "N 1.591 0.919 3.311", "N -0.001 3.676 3.312", "N 4.774 0.919 3.312", "N 3.182 3.676 3.312", "Ga -0.001 1.838 3.937", "Ga -1.592 4.595 3.937", "Ga 3.182 1.838 3.937", "Ga 1.591 4.594 3.937", "N -0.001 1.838 5.900", "N -1.592 4.594 5.900", "N 3.182 1.838 5.900", "N 1.591 4.594 5.900", "Ga 1.591 0.919 6.526", "Ga -0.001 3.676 6.526", "Ga 4.774 0.919 6.526", "Ga 3.182 3.676 6.526", "N 1.591 0.919 8.490", "N -0.001 3.676 8.490", "N 4.774 0.919 8.490", "N 3.182 3.676 8.490", "Ga -0.001 1.838 9.115", "Ga -1.592 4.594 9.115", "Ga 3.182 1.838 9.115", "Ga 1.591 4.594 9.115", "N -0.001 1.838 11.079", "N -1.592 4.594 11.079", "N 3.182 1.838 11.079", "N 1.591 4.594 11.079", "Ga 1.591 0.919 11.705", "Ga -0.001 3.676 11.705", "Ga 4.773 0.919 11.705", "Ga 3.182 3.676 11.705", "N 1.590 0.919 13.668", "N -0.001 3.676 13.668", "N 4.773 0.919 13.668", "N 3.182 3.676 13.668", "Ga -0.001 1.838 14.294", "Ga -1.593 4.594 14.294", "Ga 3.182 1.838 14.294", "Ga 1.590 4.594 14.294", "N -0.001 1.838 16.258", "N -1.593 4.594 16.258", "N 3.182 1.838 16.258", "N 1.590 4.594 16.258", "Ga 1.590 0.919 16.884", "Ga -0.001 3.675 16.884", "Ga 4.773 0.919 16.884", "Ga 3.181 3.675 16.884", "N 1.590 0.919 18.848", "N -0.001 3.675 18.848", "N 4.773 0.919 18.848", "N 3.181 3.675 18.848", "Ga -0.001 1.838 19.473", "Ga -1.593 4.594 19.473", "Ga 3.181 1.837 19.473", "Ga 1.590 4.594 19.473", "N -0.001 1.837 21.437", "N -1.593 4.594 21.437", "N 3.181 1.837 21.437", "N 1.590 4.594 21.437", "Ga 1.590 0.919 22.066", "Ga -0.001 3.675 22.065", "Ga 4.773 0.918 22.066", "Ga 3.181 3.675 22.066", "N 1.590 0.918 24.035", "N -0.002 3.675 24.034", "N 4.773 0.918 24.034", "N 3.181 3.675 24.034", "Al -0.002 1.837 24.591", "Al -1.593 4.594 24.591", "Al 3.181 1.837 24.591", "Al 1.590 4.594 24.591", "N -0.001 1.837 26.488", "N -1.593 4.593 26.489", "N 3.181 1.837 26.489", "N 1.590 4.593 26.488", "Al 1.590 0.918 27.055", "Al -0.001 3.675 27.055", "Al 4.773 0.918 27.055", "Al 3.182 3.675 27.055", "N 1.590 0.918 28.951", "N -0.001 3.675 28.951", "N 4.773 0.918 28.951", "N 3.182 3.675 28.951", "Al -0.001 1.837 29.517", "Al -1.592 4.594 29.517", "Al 3.182 1.837 29.517", "Al 1.590 4.594 29.517", "N -0.001 1.837 31.413", "N -1.592 4.594 31.413", "N 3.182 1.837 31.413", "N 1.590 4.594 31.413", "Al 1.591 0.919 31.979", "Al -0.001 3.675 31.979", "Al 4.773 0.919 31.979", "Al 3.182 3.675 31.978", "N 1.591 0.919 33.874", "N -0.001 3.675 33.874", "N 4.774 0.919 33.874", "N 3.182 3.675 33.874", "Al -0.001 1.838 34.440", "Al -1.592 4.594 34.440", "Al 3.182 1.838 34.440", "Al 1.591 4.594 34.440", "N -0.001 1.838 36.336", "N -1.592 4.594 36.336", "N 3.182 1.838 36.336", "N 1.591 4.594 36.336", "Al 1.591 0.919 36.902", "Al -0.001 3.676 36.902", "Al 4.774 0.919 36.902", "Al 3.182 3.676 36.902", "N 1.591 0.920 38.798", "N -0.001 3.676 38.798", "N 4.774 0.919 38.798", "N 3.182 3.676 38.798", "Al -0.001 1.838 39.364", "Al -1.592 4.595 39.364", "Al 3.182 1.838 39.364", "Al 1.591 4.595 39.364", "N -0.001 1.838 41.260", "N -1.592 4.595 41.260", "N 3.182 1.838 41.260", "N 1.591 4.595 41.260", "Al 1.591 0.919 41.826", "Al -0.001 3.676 41.826", "Al 4.774 0.919 41.826", "Al 3.182 3.676 41.826", "N 1.591 0.920 43.722", "N -0.001 3.676 43.722", "N 4.774 0.920 43.722", "N 3.182 3.676 43.722", "Al 0.000 1.838 44.286", "Al -1.592 4.595 44.286", "Al 3.182 1.838 44.286", "Al 1.591 4.595 44.287"], "doped": ["N 0.005 1.846 0.764", "N -1.587 4.602 0.764", "N 3.187 1.846 0.764", "N 1.596 4.602 0.764", "Ga 1.596 0.927 1.399", "Ga 0.005 3.683 1.399", "Ga 4.779 0.927 1.399", "Ga 3.187 3.683 1.399", "N 1.596 0.927 3.359", "N 0.005 3.683 3.359", "N 4.779 0.927 3.359", "N 3.187 3.683 3.359", "Ga 0.005 1.846 3.983", "Ga -1.587 4.602 3.983", "Ga 3.187 1.846 3.983", "Ga 1.596 4.602 3.983", "N 0.005 1.846 5.944", "N -1.587 4.602 5.944", "N 3.187 1.846 5.944", "N 1.596 4.602 5.945", "Ga 1.596 0.927 6.567", "Ga 0.004 3.683 6.568", "Ga 4.779 0.927 6.568", "Ga 3.188 3.683 6.567", "N 1.596 0.927 8.530", "N 0.004 3.683 8.530", "N 4.779 0.927 8.530", "N 3.188 3.683 8.530", "Ga 0.005 1.845 9.153", "Ga -1.587 4.602 9.153", "Ga 3.187 1.845 9.153", "Ga 1.596 4.602 9.151", "N 0.006 1.845 11.118", "N -1.587 4.602 11.118", "N 3.187 1.845 11.118", "N 1.596 4.602 11.114", "Ga 1.596 0.927 11.740", "Ga 0.006 3.684 11.735", "Ga 4.779 0.925 11.735", "Ga 3.186 3.684 11.735", "N 1.596 0.926 13.714", "N 0.006 3.684 13.703", "N 4.779 0.924 13.703", "N 3.185 3.684 13.703", "Ga -0.001 1.848 14.318", "Ga -1.587 4.595 14.319", "Ga 3.193 1.849 14.319", "Ga 1.596 4.601 14.329", "N -0.002 1.848 16.299", "N -1.587 4.594 16.300", "N 3.194 1.848 16.299", "N 1.596 4.601 16.301", "Ga 1.596 0.926 16.837", "Ga 0.009 3.685 16.928", "Ga 4.779 0.921 16.928", "Ga 3.183 3.685 16.928", "O 1.596 0.926 18.868", "N 0.009 3.685 18.901", "N 4.778 0.921 18.901", "N 3.183 3.685 18.901", "Ga -0.030 1.865 19.558", "Ga -1.587 4.562 19.558", "Ga 3.223 1.864 19.558", "Ga 1.596 4.601 19.556", "N 0.004 1.846 21.510", "N -1.588 4.602 21.509", "N 3.187 1.845 21.509", "N 1.595 4.601 21.517", "Ga 1.595 0.926 22.145", "Ga 0.007 3.684 22.157", "Ga 4.778 0.923 22.157", "Ga 3.184 3.684 22.157", "N 1.596 0.927 24.111", "N 0.006 3.684 24.122", "N 4.779 0.926 24.122", "N 3.186 3.684 24.122", "Al 0.005 1.846 24.677", "Al -1.587 4.602 24.677", "Al 3.187 1.846 24.677", "Al 1.596 4.602 24.682", "N 0.005 1.845 26.570", "N -1.587 4.603 26.570", "N 3.186 1.845 26.570", "N 1.596 4.602 26.574", "Al 1.596 0.927 27.138", "Al 0.004 3.683 27.137", "Al 4.779 0.927 27.137", "Al 3.187 3.683 27.137", "N 1.596 0.927 29.030", "N 0.004 3.683 29.030", "N 4.779 0.928 29.030", "N 3.188 3.683 29.030", "Al 0.004 1.846 29.595", "Al -1.587 4.602 29.595", "Al 3.187 1.846 29.595", "Al 1.596 4.602 29.594", "N 0.004 1.846 31.488", "N -1.587 4.602 31.488", "N 3.187 1.846 31.488", "N 1.596 4.602 31.487", "Al 1.596 0.927 32.053", "Al 0.004 3.684 32.053", "Al 4.779 0.927 32.053", "Al 3.187 3.684 32.053", "N 1.596 0.927 33.946", "N 0.004 3.684 33.946", "N 4.779 0.927 33.946", "N 3.187 3.684 33.946", "Al 0.004 1.846 34.511", "Al -1.587 4.602 34.511", "Al 3.187 1.846 34.511", "Al 1.596 4.602 34.511", "N 0.004 1.846 36.404", "N -1.587 4.602 36.404", "N 3.187 1.846 36.404", "N 1.596 4.602 36.404", "Al 1.596 0.927 36.969", "Al 0.004 3.684 36.969", "Al 4.779 0.927 36.969", "Al 3.187 3.684 36.969", "N 1.596 0.927 38.862", "N 0.004 3.684 38.862", "N 4.779 0.927 38.862", "N 3.187 3.684 38.862", "Al 0.004 1.846 39.426", "Al -1.587 4.602 39.426", "Al 3.187 1.846 39.426", "Al 1.596 4.602 39.426", "N 0.004 1.846 41.319", "N -1.587 4.602 41.319", "N 3.187 1.846 41.319", "N 1.596 4.602 41.319", "Al 1.596 0.927 41.884", "Al 0.004 3.684 41.884", "Al 4.779 0.927 41.884", "Al 3.187 3.684 41.884", "N 1.596 0.927 43.777", "N 0.004 3.684 43.777", "N 4.779 0.927 43.777", "N 3.187 3.684 43.777", "Al 0.004 1.846 44.341", "Al -1.587 4.602 44.341", "Al 3.187 1.846 44.341", "Al 1.596 4.602 44.341"]}, "notes_on_the_results": {"warnings": ["The clean cell has a built-in field, so its band edges are followed to the boundary, and in r²SCAN its offsets change by 0.11 eV for each Å by which that is placed differently.", "The cell's built-in field acts on any carriers that the dopant frees, so its values depend on the layers' thickness.", "In r²SCAN O lies lower inside GaN than on any site that was found at the interface.", "In r²SCAN the segregation energy from AlN changes by +0.48 eV at the lower density, so the main value isn't a lone dopant's."]}, "run_times": ["r²SCAN relaxation in our DFT code, 19 runs (144 atoms): 68 to 351 s each on 16 vCPUs (AMD EPYC).", "search of the dopant's sites with the learned potential PET-MAD (144 atoms): 98 s on 16 vCPUs (Intel Xeon).", "r²SCAN single point in our DFT code, 23 runs (144 atoms): 36 to 740 s each on 16 vCPUs (AMD EPYC, Intel Xeon).", "HSE06 single point in our DFT code, 6 runs (144 atoms): 128 to 205 s each on 16 vCPUs (AMD EPYC).", "HSE06 single point in our DFT code, 4 runs (144 atoms): 114 to 133 s each on 32 vCPUs (AMD EPYC).", "r²SCAN relaxation in our DFT code, 4 runs (576 atoms): 143 to 736 s each on 32 vCPUs (AMD EPYC).", "r²SCAN single point in our DFT code, 4 runs (576 atoms): 473 to 1,110 s each on 60 vCPUs (AMD EPYC, Intel Xeon).", "r²SCAN band edges of a bulk crystal in our DFT code, 4 runs (4 atoms): 4 to 8 s each on 16 vCPUs (AMD EPYC).", "HSE06 band edges of a bulk crystal in our DFT code, 2 runs (4 atoms): 8 to 10 s each on 16 vCPUs (AMD EPYC)."]}